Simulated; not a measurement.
{"formula": "Fr2GaF5", "space_group": "P4/mmm", "property": "spin–orbit splittings at the band edges", "method": {"name": "r²SCAN with spin–orbit coupling", "program": "dft", "known_error": "In our tests on 11 semiconductors with no atom heavier than tellurium, r²SCAN's split-off energies were typically 5% under the measured ones (in Carrier and Wei, arXiv:cond-mat/0403409), while its gaps are usually too narrow, and its spin splittings have had only one test against measurement (Sakano et al., arXiv:1205.3005)."}, "notes": ["The bands, and so the gap, were made self-consistent with spin–orbit coupling, with no atom moved.", "The crystal has an inversion, which with time reversal keeps every level twofold, so no band's spins are split.", "The remaining notes are on the crystal's structure and ground state.", "Nearly all the compounds of Fr from which the hull is built are copies of like elements' compounds, so a missing competing phase is likelier than usual.", "The gap of a halide in r²SCAN is typically 25 to 35% too narrow, by our tests.", "With spin–orbit coupling a gap in r²SCAN is usually too narrow, so it needn't be nearer the real one than the gap without."], "values": {"r²SCAN_gap_without_the_coupling_eV": 6.08, "r²SCAN_gap_with_the_coupling_eV": 5.97, "valence_top_at": "Γ", "conduction_bottom_at": "Γ", "valence_spin_splitting_meV": 0, "valence_spin_splitting_coefficient_α_eV_Å": 0, "conduction_spin_splitting_meV": 0, "conduction_spin_splitting_coefficient_α_eV_Å": 0}, "structure": {"cell": {"a": 6.734, "c": 4.03}, "sites": [["Fr", "2e", 0, 0.5, 0.5], ["Ga", "1a", 0, 0, 0], ["F", "1b", 0, 0, 0.5], ["F", "4j", 0.1963, 0.1963, 0]], "relaxed_in": "r²SCAN", "starting_structure": "a guess, made by putting other elements into another crystal's structure, with its cell estimated from like compounds, by learned potentials and a fit to DFT's volumes"}, "ground_state": {"method": "r²SCAN", "program": "dft", "energy_above_hull_meV_per_atom": 0, "magnetic_order": "none"}, "notes_on_the_results": {"notes": ["Without the coupling, neither edge is a threefold level that lies clear of the other bands, so no split-off energy is given."]}, "run_times": {"this_property": ["r²SCAN+SOC single point with band energies (8 atoms, 48 k-points, with a search for the band edges over many further k-points): 38 s on 16 vCPUs (AMD EPYC)."]}}